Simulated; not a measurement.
{"property": "binding energies and charge levels of a defect pair", "host": "β-Si₃N₄", "formula": "Si3N4", "space_group": "P6_3/m", "defect": "Ge on a site of Si next to Ge on a site of Si", "symbol": "Ge_Si–Ge_Si", "method": "The defects' values and the gaps are calculated by DFT, and not measured. The main ones are the hybrid HSE06's, with PBE0's and r²SCAN's beside them where those were obtained. The program is the DFT code, a plane-wave PAW code, at 420 eV, with one mean-value k-point in each supercell. In every functional the cell is held at r²SCAN's lattice, and the host's sites and the distances between them are r²SCAN's. At each charge r²SCAN relaxed many starts in the small cell (sites, bonds made or broken, spins and random moves), and the best of those in the main cell. HSE06 then relaxed the best few at the charges that might be stable, with further starts where a carrier might settle on one atom. PBE0, whose gap is wider, relaxed HSE06's lowest states again. Charged cells have Kumagai and Oba's correction (Phys. Rev. B 89, 195205), by our own code, with the static permittivity. Band edges are the perfect crystal's in the same functional, a hybrid's from a coarse mesh plus r²SCAN's change to a fine one, and they aren't shifted to the measured gap. As a check of the size, r²SCAN's lowest structures were relaxed again in the large cell. There is no spin–orbit coupling, dispersion term or vibrational energy. Each run's spin is collinear and fixed. Open shells with no net spin were tried only on dangling bonds in a covalent crystal, or where some moments had turned over by themselves. Holes on separate anions were mostly tried only with parallel spins, so their net spin is undecided.", "known_error": "Against 60 measured levels of pairs, most of them in Si and none a deep one in an oxide, this method's HSE06 missed by 0.09 eV on average and by at most 0.42, so close levels or spins may be in the wrong order, and 14 of the 60 came out metastable or at or beyond a band's edge. Against 18 measured binding energies HSE06 missed by 0.21 eV on average and by at most 0.74, nearly always binding too strongly. Other functionals' values weren't checked against measurements. Levels in wide-gap oxides and nitrides are probably less sure, since they move with the share of exact exchange. The large cell moved about 95% of r²SCAN's levels and bindings by 0.09 eV or less, though it tends to move a layered host's further. Searching 61 defects again, with three times the random moves, found a lower state in HSE06 for 5 of them, by 0.2 to 0.5 eV, and at 7 of 183 stable charges.", "definitions": "The two parts are nearest neighbours of their kinds of site, except where an atom has left its site and joins them, and an interstitial lies beside its partner or on an atom beside it. A binding energy is the separate parts' energy less the pair's, so it's positive where they attract. At a fixed charge the parts share it in the cheapest way that their counted states allow, which may leave a hole (h⁺) or an electron (e⁻) to the crystal. At a given Fermi level each has its own stable charge, and electrons come and go at that level. A neutral defect is the lowest of its neutral state and its charged ones with their carriers given to the crystal, at the band's edge or self-trapped. Each charge has the lowest sites, shape and spin that were found for it, so a level may join states on unlike sites. Levels are thermodynamic. Stable charges, structures and unlabelled values are HSE06's. A level at or just beyond an edge is of a localised state, and may lie inside the real gap, above all where HSE06's is too narrow. Another functional's values are for the same charges, from its own valence band, and may lie outside its own gap. They're left out where no such state was obtained in it, or its lowest isn't counted. A state isn't counted if a carrier has over 30% of its weight spread on the far half of the atoms, so shallow, hydrogen-like levels are missing, and such a donor or acceptor shows as charged across the gap. Nor is one in which the host breaks down at an extreme charge, by joining its anions with more holes than the parts bring or by further atoms leaving their sites, though most that have a milder charge's shape do count, as do most pairs with v_O at +2. Such states weren't searched in full. A state's energy is its cell's less the perfect cell's, with its electrons exchanged at the valence band's top and no reservoir for its atoms. Its nearest atoms are in Å from its middle. An atom's moment is the spin in its share of the cell, which can be a neighbour's dangling bond's. A small v is a vacancy.", "notes_with_values_in_HSE06_unless_they_name_another_method": ["Some of these results are doubtful; see the notes after them."], "band_gap_eV": {"HSE06": 5.78, "PBE0": 6.54, "r2SCAN": 4.99}, "binding_energies": {"at_fixed_charge": [{"reaction": "Ge_Si(0) + Ge_Si(0) → Ge_Si–Ge_Si(0)", "binding_eV": {"HSE06": -0.05, "PBE0": -0.05, "r2SCAN": -0.05, "r2SCAN_in_the_large_cell": -0.05}}, {"reaction": "Ge_Si(-2) + Ge_Si(0) → Ge_Si–Ge_Si(-2)", "binding_eV": {"HSE06": 0.11, "PBE0": 0.11, "r2SCAN": 0.11, "r2SCAN_in_the_large_cell": 0.09}}, {"reaction": "Ge_Si(-2) + Ge_Si(-2) → Ge_Si–Ge_Si(-4)", "binding_eV": {"HSE06": -1.47, "PBE0": -1.48, "r2SCAN": -1.48, "r2SCAN_in_the_large_cell": -1.12}}], "by_fermi_level_in_HSE06": [{"fermi_level": "the valence band's top", "reaction": "Ge_Si(0) + Ge_Si(0) → Ge_Si–Ge_Si(0)", "binding_eV": {"HSE06": -0.05}}, {"fermi_level": "mid-gap", "reaction": "Ge_Si(0) + Ge_Si(0) → Ge_Si–Ge_Si(0)", "binding_eV": {"HSE06": -0.05}}, {"fermi_level": "the conduction band's bottom", "reaction": "Ge_Si(-2) + Ge_Si(-2) → Ge_Si–Ge_Si(-4)", "binding_eV": {"HSE06": -1.47}}], "between_neutral_defects_in_HSE06": {"binding_eV": {"HSE06": -0.05}, "with_their_carriers_in_the_crystal": []}, "further_apart_in_r2SCAN": {"charge": 0, "about": "Some pairings beyond nearest neighbours, on the nearest pair's kinds of site, each relaxed once at its spin, with no search. A negative energy means that it's bound more strongly.", "pairings": [{"sites_apart_Å": 3.89, "energy_above_the_nearest_pair_eV": {"r2SCAN": -0.06}}]}}, "stable_charges_in_HSE06": [0, -2, -4], "charge_transition_levels": [{"transition": "(0/-2)", "above_valence_band_eV": {"HSE06": 4.66, "PBE0": 5.05, "r2SCAN": 3.95, "r2SCAN_in_the_large_cell": 3.96}, "below_conduction_band_in_HSE06_eV": 1.11}, {"transition": "(-2/-4)", "above_valence_band_eV": {"HSE06": 5.53, "PBE0": 5.93, "r2SCAN": 4.83, "r2SCAN_in_the_large_cell": 4.64}, "below_conduction_band_in_HSE06_eV": 0.24}], "levels_of_metastable_charges_between": [{"transition": "(0/-1)", "above_valence_band_eV": {"HSE06": 5.54, "r2SCAN": 4.83}, "below_conduction_band_in_HSE06_eV": 0.24}, {"transition": "(-1/-2)", "above_valence_band_eV": {"HSE06": 3.79, "r2SCAN": 3.07}, "below_conduction_band_in_HSE06_eV": 1.98}, {"transition": "(-3/-4)", "above_valence_band_eV": {"HSE06": 4.66, "r2SCAN": 4.02}, "below_conduction_band_in_HSE06_eV": 1.11}], "parts_alone": {"Ge_Si": {"stable_charges_in_HSE06": [0, -2], "charge_transition_levels": [{"transition": "(0/-2)", "above_valence_band_eV": {"HSE06": 4.74, "PBE0": 5.13, "r2SCAN": 4.03, "r2SCAN_in_the_large_cell": 4.03}, "below_conduction_band_in_HSE06_eV": 1.03}], "levels_of_metastable_charges_between": [{"transition": "(0/-1)", "above_valence_band_eV": {"HSE06": 5.65, "r2SCAN": 4.94}, "below_conduction_band_in_HSE06_eV": 0.13}, {"transition": "(-1/-2)", "above_valence_band_eV": {"HSE06": 3.84, "r2SCAN": 3.12}, "below_conduction_band_in_HSE06_eV": 1.94}]}}, "states": [{"method": "HSE06", "charge": 1, "stable_for_fermi_levels_eV": null, "net_spin_μB": 1, "structure": "One Ge lies on a 4-fold site of Si, with 4 N at 1.79 to 1.88 Å. One Ge lies on a 4-fold site of Si, with 4 N at 1.81 to 1.82 Å. Those two atoms are 3.10 Å apart. Its largest moments, in μB, are 0.55 on N.", "energy_eV": {"HSE06": -7313.659}, "of_which_Kumagai_Oba_correction_eV": 0.277}, {"method": "HSE06", "charge": 0, "stable_for_fermi_levels_eV": [0.0, 4.66], "net_spin_μB": 0, "structure": "One Ge lies on a 4-fold site of Si, with 4 N at 1.81 to 1.82 Å. One Ge lies on a 4-fold site of Si, with 4 N at 1.81 to 1.82 Å. Those two atoms are 3.12 Å apart.", "energy_eV": {"HSE06": -7313.829}, "of_which_Kumagai_Oba_correction_eV": 0, "nearest_atoms": ["Ge 0.12 -1.37 0.74", "Ge -0.12 1.37 -0.74", "N 0.08 -0.43 -0.80", "N 1.57 2.04 -0.72", "N 1.56 -2.47 0.74", "N -0.99 1.81 -2.27", "N -1.35 -2.44 0.73", "N 0.07 -0.37 2.26", "N -0.99 1.78 0.81"]}, {"method": "HSE06", "charge": -1, "stable_for_fermi_levels_eV": null, "net_spin_μB": 1, "structure": "One Ge lies on a 4-fold site of Si, with 4 N at 1.81 to 1.84 Å. One Ge lies on a 4-fold site of Si, with 4 N at 1.87 to 1.93 Å. Those two atoms are 3.21 Å apart. Its largest moments, in μB, are 0.35 on Ge, 0.17 on N and 0.17 on N.", "energy_eV": {"HSE06": -7308.293}, "of_which_Kumagai_Oba_correction_eV": 0.111}, {"method": "HSE06", "charge": -2, "stable_for_fermi_levels_eV": [4.66, 5.53], "net_spin_μB": 0, "structure": "One Ge lies on a 4-fold site of Si, with 4 N at 1.77 to 1.87 Å. One Ge lies between the sites, with 3 N at 1.94 to 2.00 Å. A 4-fold site of Si is empty, 2.79 Å from the Ge and 1.66 Å from the Ge. Those two atoms are 3.27 Å apart.", "energy_eV": {"HSE06": -7304.5}, "of_which_Kumagai_Oba_correction_eV": 0.652, "nearest_atoms": ["Ge 0.49 -0.23 1.87", "Ge -0.98 0.49 -0.96", "N 0.32 0.85 0.47", "N 1.93 -1.34 2.00", "N 1.96 -1.36 -0.90", "N -0.96 -1.36 1.96", "N 0.32 0.81 -2.44", "N 0.44 0.73 3.48", "N -0.97 -1.45 -0.92"], "next_state_found": {"method": "HSE06", "higher_by_eV": {"HSE06": 0.17}, "net_spin_μB": 0, "structure": "One Ge lies on a 4-fold site of Si, with 4 N at 1.72 to 1.90 Å. One Ge lies between the sites, with 3 N at 1.95 to 2.00 Å. A 4-fold site of Si is empty, 2.85 Å from the Ge and 1.61 Å from the Ge. Those two atoms are 4.22 Å apart."}}, {"method": "HSE06", "charge": -3, "stable_for_fermi_levels_eV": null, "net_spin_μB": 1, "structure": "One Ge lies between the sites, with 3 N at 1.87 to 1.95 Å. One Ge lies between the sites, with 3 N at 1.87 to 1.95 Å. A 4-fold site of Si is empty, 4.12 Å from the Ge and 1.50 Å from the Ge. A 4-fold site of Si is empty, 1.50 Å from the Ge and 4.12 Å from the Ge. The two empty sites are 5.56 Å apart. Those two atoms are 2.74 Å apart. Its largest moments, in μB, are 0.27 on Ge and 0.27 on Ge.", "energy_eV": {"HSE06": -7298.1}, "of_which_Kumagai_Oba_correction_eV": 1.54}, {"method": "HSE06", "charge": -4, "stable_for_fermi_levels_eV": [5.53, 5.78], "net_spin_μB": 0, "structure": "One Ge lies between the sites, with 3 N at 1.92 to 2.04 Å. One Ge lies between the sites, with 3 N at 1.92 to 2.04 Å. A 4-fold site of Si is empty, 4.08 Å from the Ge and 1.58 Å from the Ge. A 4-fold site of Si is empty, 1.58 Å from the Ge and 4.08 Å from the Ge. The two empty sites are 5.56 Å apart. Those two atoms are 2.72 Å apart.", "energy_eV": {"HSE06": -7293.435}, "of_which_Kumagai_Oba_correction_eV": 2.862, "nearest_atoms": ["Ge 0.87 0.69 0.79", "Ge -0.87 -0.69 -0.79", "N 1.20 1.93 -0.75", "N -1.20 -1.93 0.75", "N -3.92 -2.25 -0.73", "N 3.92 2.25 0.73", "N 1.27 2.03 2.27", "N -1.26 -2.03 -2.27", "N -2.48 0.37 -0.71", "N 2.48 -0.37 0.71"]}, {"method": "HSE06", "charge": -5, "stable_for_fermi_levels_eV": null, "net_spin_μB": 1, "structure": "One Ge lies between the sites, with 3 N at 1.93 to 2.34 Å. One Ge lies between the sites, with 3 N at 1.93 to 2.34 Å. A 4-fold site of Si is empty, 3.98 Å from the Ge and 1.70 Å from the Ge. A 4-fold site of Si is empty, 1.70 Å from the Ge and 3.98 Å from the Ge. The two empty sites are 5.56 Å apart. Those two atoms are 2.56 Å apart. Its largest moments, in μB, are 0.26 on Ge, 0.26 on Ge and 0.10 on N.", "energy_eV": {"HSE06": -7286.593}, "of_which_Kumagai_Oba_correction_eV": 4.497}, {"method": "HSE06", "charge": -6, "stable_for_fermi_levels_eV": null, "net_spin_μB": 0, "structure": "One Ge lies between the sites, with 2 N at 1.94 to 2.04 Å and 1 Ge at 2.46 Å. One Ge lies between the sites, with 2 N at 1.94 to 2.04 Å and 1 Ge at 2.46 Å. A 4-fold site of Si is empty, 3.94 Å from the Ge and 1.72 Å from the Ge. A 4-fold site of Si is empty, 1.73 Å from the Ge and 3.94 Å from the Ge. The two empty sites are 5.56 Å apart. Those two atoms are 2.46 Å apart. Of the host's other atoms, these have drawn together: Si–N from 3.11 to 1.99 Å and Si–N from 3.11 to 1.99 Å.", "energy_eV": {"HSE06": -7280.941}, "of_which_Kumagai_Oba_correction_eV": 6.046}], "search": {"charges_tried": [-6, -5, -4, -3, -2, -1, 0, 1, 2], "r2SCAN_relaxations_in_the_small_cell": 491, "r2SCAN_relaxations_in_the_main_cell": 54, "HSE06_relaxations": 19}, "host_crystal": {"lattice": "relaxed in r²SCAN", "primitive_cell_Å": ["0.0000 0.0000 -2.9056", "3.8027 -6.5865 0.0000", "-7.6055 0.0000 0.0000"], "atoms_Å": ["Si -4.0126 -3.9121 -2.1792", "Si 0.2099 -2.6744 -0.7264", "Si 1.3817 -5.4311 -0.7264", "Si -5.1844 -1.1554 -2.1792", "Si -2.2112 -1.5190 -2.1792", "Si -1.5916 -5.0676 -0.7264", "N -3.8027 -2.1955 -2.1792", "N 0.0000 -4.3910 -0.7264", "N -2.4278 -4.6168 -2.1792", "N -1.3750 -1.9697 -0.7264", "N -4.8211 -4.4109 -0.7264", "N 1.0184 -2.1756 -2.1792", "N 1.4094 -6.3806 -2.1792", "N -5.2121 -0.2059 -0.7264"], "static_permittivity_in_r2SCAN_xx_yy_zz": [7.7, 7.7, 7.7], "supercells": {"small": {"atoms": 84, "nearest_image_Å": 9.6}, "main": {"atoms": 168, "nearest_image_Å": 13.2, "matrix": [[0, 2, 1], [0, 1, -1], [-4, -1, 0]], "k_point": [0.105, -0.188, -0.292]}, "large": {"atoms": 336, "nearest_image_Å": 16.3}}}, "notes_on_the_results": {"notes_with_values_in_HSE06_unless_they_name_another_method": ["Ge_Si–Ge_Si(-4) has rearranged so that its parts' sites are 5.56 Å apart, against 2.91 Å for the nearest such sites, so its binding and levels aren't those of a plain pair on nearest sites.", "Ge_Si–Ge_Si(-4) moves, in r²SCAN, by -0.35 eV in the large cell, so its energy isn't converged with the size.", "Ge_Si–Ge_Si(-4) has more electrons than such parts usually hold, near the conduction band, so some may be the host's own.", "Ge_Si–Ge_Si(-4) has a charge correction of 2.9 eV, so its energy is less sure.", "Ge_Si–Ge_Si(-4) fits a point charge poorly, so its correction may be off by 0.2 eV, by a rough estimate."]}, "run_times": ["search of many r²SCAN relaxations, four at a time, in the small cell, 10 runs (84 atoms): 603 to 1,292 s each on 16 vCPUs (AMD EPYC).", "r²SCAN relaxation, in the main cell, 56 runs: 41 to 246 s each on 8 vCPUs (AMD EPYC, Intel Xeon).", "HSE06 band edges, in the primitive cell (14 atoms): 13 s on 32 vCPUs (AMD EPYC).", "r²SCAN band edges, in the primitive cell, 2 runs (14 atoms): 4 to 16 s each on 32 vCPUs (AMD EPYC).", "HSE06 relaxation, in the main cell, 20 runs: 5 to 12 s each on one H100.", "r²SCAN relaxation, in the large cell: 35 s on 32 vCPUs (AMD EPYC).", "r²SCAN relaxation, in the large cell, 3 runs: 5 to 6 s each on one H100.", "PBE0 relaxation, in the main cell, 5 runs: 5 to 11 s each on one H100.", "PBE0 band edges, in the primitive cell (14 atoms): 11 s on 32 vCPUs (AMD EPYC)."]}